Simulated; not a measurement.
{"formula": "Sr4RhI3", "space_group": "P2/c", "property": "relaxed structure and formation energy", "method": {"name": "r²SCAN+rVV10", "program": "our DFT code"}, "notes": ["The values with spin–orbit coupling rest on a further run, with no atom moved. All the others leave it out. In our tests on six compounds, our DFT code and VASP differed by 0.01 eV per atom on average in the coupling's effect on the formation energy.", "The hull is built from a list of measured and predicted phases of these elements, in the same method. Most of those were relaxed by a learned potential and then loosely by DFT, which in a few left the potential's cell as it was.", "In our tests the cohesive energies of 22 transition metals missed by 0.4 eV per atom on average, and a compound carries its elements' errors in proportion.", "The states at the Fermi level are averaged over about 0.1 eV.", "A label such as Sr1 counts that element's sites, in the structure's order.", "The formation energy is relative to fcc Sr (ferromagnetic in r²SCAN+rVV10, unlike the real metal; the moments lower that metal by about 8 meV per Sr atom), fcc Rh and solid I₂.", "Our list of phases has no other structure of this formula, so none was compared."], "values": {"formation_energy_eV_per_atom": -1.161, "energy_above_hull_meV_per_atom": 25, "cohesive_energy_eV_per_atom": 3.41, "band_gap_eV": 0.0, "states_at_fermi_level_per_eV_per_atom": 0.36, "unenhanced_sommerfeld_coefficient_mJ_per_K2_per_mol_of_atoms": 0.84, "density_g_per_cm3": 4.6, "volume_Å3_per_atom": 37.61, "magnetic_order": "none", "formation_energy_with_spin_orbit_eV_per_atom": -1.149, "band_gap_with_spin_orbit_eV": 0.0, "states_at_fermi_level_with_spin_orbit_per_eV_per_atom": 0.35, "dimensions_of_bonding": 3, "is_polar": false, "nearest_neighbours_Å": {"Sr–Rh": 2.83, "Sr–I": 3.32}, "neighbours": {"Sr1": "2 Rh at 2.93 and 3.01 Å (97° apart), 4 I at 3.49 to 3.93 Å and 1 Sr at 3.94 Å", "Sr2": "1 Rh at 2.83 Å and 5 I (4 at 3.32 to 3.42 and 1 at 3.86 Å)", "Rh": "6 Sr (2 at 2.83, 2 at 2.93 and 2 at 3.01 Å) [octahedron, angles 83 to 94°]", "I1": "6 Sr (2 at 3.35, 2 at 3.42 and 2 at 3.55 Å)", "I2": "6 Sr (2 at 3.32, 2 at 3.49 and 2 at 3.63 Å)", "I3": "6 Sr (2 at 3.40, 2 at 3.86 and 2 at 3.93 Å, the nearest two 155° apart)"}, "lowest_mixture_of_other_formulas": [{"formula": "Sr4RhI4", "space_group": "C2/m", "share_of_atoms": 0.829, "formation_energy_eV_per_atom": -1.377, "structure_is_from": "Alexandria"}, {"formula": "Sr6Rh", "space_group": "Pnma", "share_of_atoms": 0.138, "formation_energy_eV_per_atom": -0.127, "structure_is_from": "Alexandria"}, {"formula": "Sr2Rh2I", "space_group": "P6_3/mmc", "share_of_atoms": 0.033, "formation_energy_eV_per_atom": -0.812, "structure_is_by_analogy": true}], "energy_above_that_mixture_meV_per_atom": 25}, "structure": {"cell": {"a": 8.519, "b": 9.601, "c": 7.76, "beta": 108.53}, "sites": [["Sr", "4g", 0.1983, 0.1009, 0.4907], ["Sr", "4g", 0.2138, 0.3212, 0.957], ["Rh", "2e", 0, 0.8856, 0.25], ["I", "2e", 0, 0.3998, 0.25], ["I", "2f", 0.5, 0.1276, 0.25], ["I", "2f", 0.5, 0.6029, 0.25]], "relaxed_in": "r²SCAN+rVV10", "before_relaxation": {"source": "a calculated one from the Alexandria database", "space_group": "P2/c", "cell": {"a": 8.64, "b": 9.865, "c": 7.865, "beta": 107.91}, "sites": [["Sr", "4g", 0.1952, 0.0992, 0.4919], ["Sr", "4g", 0.2126, 0.318, 0.9548], ["Rh", "2e", 0, 0.8864, 0.25], ["I", "2e", 0, 0.4047, 0.25], ["I", "2f", 0.5, 0.1297, 0.25], ["I", "2f", 0.5, 0.6103, 0.25]]}}, "notes_on_the_results": {"notes": ["DFT reaches this structure both by itself and after a learned potential has taken the relaxation's first steps. No distortion of lower symmetry was looked for, except any that an order of spins or orbitals brings, so the crystal may be unstable against one.", "Through its 4 I, Sr1 shares edges with 5 Sr, and corners with 10 Sr (Sr–I–Sr 69 to 175°). Through its 5 I, Sr2 shares edges with 8 Sr, and corners with 9 Sr (Sr–I–Sr 69 to 175°). That count leaves out Rh.", "No lower state came from starting with parallel or opposed spins."], "on_the_method": {"known_error": "On compounds with a large volume per atom in our tests, it missed measured formation enthalpies by 0.06 eV per atom and volumes by 1.7% on average. Its competing phases and elements may have used any of our builds. Put on one zero, their energies agreed within 0.13 meV per atom in nine of ten, but about one magnetic run in fifty ended in another state."}}, "run_times": {"relaxation_and_ground_state": ["The learned potential PET-MAD, first guess at the structure, which DFT may not use (16 atoms): 15 s on 4 vCPUs (AMD EPYC).", "Our DFT code, r²SCAN+rVV10 single point (16 atoms, 16 k-points, spin-polarised): 85 s on 4 vCPUs (Intel Xeon).", "Our DFT code, r²SCAN+rVV10 single point, 10 runs: from 7 s (16 atoms, 60 k-points, light settings) to 72 s (16 atoms, 60 k-points, spin-polarised, light settings) on 16 vCPUs, summing to 6.3 min.", "Our DFT code, r²SCAN+rVV10 relaxation, 3 runs (16 atoms): from 14 s (24 k-points, 5 steps) to 62 s (72 k-points, 7 steps) on 16 vCPUs (Intel Xeon), summing to 1.8 min.", "Our DFT code, r²SCAN+rVV10 single point with band energies (16 atoms, 72 k-points, bands at 144 k-points): 68 s on 16 vCPUs (Intel Xeon).", "Our DFT code, r²SCAN+rVV10 single point with density of states (16 atoms, 36 k-points, 288-point k-mesh for the density of states): 39 s on 16 vCPUs (Intel Xeon).", "Our DFT code, r²SCAN+rVV10+SOC single point with density of states (16 atoms, 36 k-points, 288-point k-mesh for the density of states): 2.5 min on 16 vCPUs (Intel Xeon).", "Together these used 3.4 vCPU-hours."]}}